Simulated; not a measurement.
{"formula": "MgV2O6", "space_group": "P2_1", "property": "effective masses", "method": {"name": "r²SCAN without spin–orbit coupling or phonons, as the bare bands' conductivity masses, averaged over each edge's carriers at 300 K", "program": "The DFT code and BoltzTraP2 26.3.1", "known_error": "In our tests against HSE06 with spin–orbit coupling, r²SCAN's mean masses were 8% off for the electrons of 12 semiconductors and 13% off for the holes of nine, which were mostly too light."}, "notes": ["A carrier's mass is the harmonic mean over directions.", "The distance to the next band is the least at one k-point, among the states within 0.1 eV of the edge.", "Values are capped at 50 mₑ. A heavier mass is only rough, and the interpolation's noise can make it far too light.", "Coordinates of k are in the reciprocal axes of the conventional cell.", "The remaining notes are on the crystal's structure and ground state.", "The gap in r²SCAN is typically 20 to 30% too narrow, by our tests."], "caution": "Some of these results are doubtful; see the notes after them.", "values": {"electron_mass_mₑ": 1.9, "electron_masses_by_direction_mₑ": {"along a": 1.2, "along b": 1.4, "along c": "over 50"}, "electron_density_of_states_mass_mₑ": 3.3, "effective_density_of_conduction_states_at_300_K_per_cm3": 1.5e+20, "conduction_bottom_at": "zone-boundary point k = (0, 0, 0.5)", "distance_to_the_next_conduction_band_eV": 0.22, "hole_mass_mₑ": 2.3, "hole_masses_by_direction_mₑ": {"along a": 1.1, "along b": 2.9, "along c": "over 50"}, "hole_density_of_states_mass_mₑ": 4.1, "effective_density_of_valence_states_at_300_K_per_cm3": 2.1e+20, "valence_top_at": "Γ", "distance_to_the_next_valence_band_eV": 0.17}, "structure": {"cell": {"a": 5.174, "b": 4.74, "c": 8.212, "beta": 90.34}, "sites": [["Mg", "2a", 0.2333, 0, 0.2476], ["V", "2a", 0.2543, 0.6268, 0.9421], ["V", "2a", 0.2533, 0.5371, 0.4819], ["O", "2a", -0.003, 0.356, 0.5707], ["O", "2a", 0.0032, 0.3756, 0.939], ["O", "2a", 0.245, 0.7455, 0.7589], ["O", "2a", 0.2532, 0.4152, 0.2949], ["O", "2a", 0.4742, 0.8943, 0.0649], ["O", "2a", 0.4791, 0.8715, 0.4296]], "relaxed_in": "r²SCAN", "starting_structure": "a calculated one from the Materials Project"}, "ground_state": {"method": "r²SCAN", "program": "dft", "energy_above_hull_meV_per_atom": 111, "magnetic_order": "none"}, "notes_on_the_results": {"notes": ["Electrons, whose edge lies at the zone-boundary point k = (0, 0, 0.5): 1.17 mₑ along a, 1.39 along b and 730 along c, with a harmonic mean of 1.91. Their density-of-states mass, with all bands and valleys, is 3.31 mₑ. At the edge's own wavevector, the next band lies 0.37 eV higher. Among the states within 0.1 eV of the edge, that vertical distance falls to about 0.22 eV.", "The valence band comes within 0.02 eV of its top at the zone-boundary point k = (0, 0, 0.5) too.", "Holes, whose edge lies at Γ: 1.05 mₑ along a, 2.91 along b and 780 along c, with a harmonic mean of 2.32. Their band comes within 0.02 eV of that edge at the zone-boundary point k = (0, 0, 0.5), where the gap counts as direct. Their density-of-states mass, with all bands and valleys, is 4.14 mₑ. At the edge's own wavevector, the next band lies 0.25 eV lower. Among the states within 0.1 eV of the edge, that vertical distance falls to about 0.17 eV.", "HSE06 puts the conduction bottom at Γ, so the electrons' masses may differ from these.", "The remaining notes are on the crystal's structure and ground state.", "The crystal lies 111 meV per atom above another structure of this formula, one built by analogy with a form of NiV₂O₆, in space group C2/c.", "Another structure of this formula, a measured one (COD 1522587) in space group C2/m, lies 98 meV per atom below the crystal."]}, "run_times": {"this_property": ["r²SCAN single point with band energies, 5 runs (18 atoms, 48 k-points): from 7 s (bands at 84 k-points) to 21 s (bands at 320 k-points) on 16 vCPUs (AMD EPYC), summing to 78 s.", "BoltzTraP2, band interpolation and Boltzmann transport (18 atoms, 5 bands, 595 irreducible k-points): 6 s on 4 vCPUs (AMD EPYC).", "Together these used 21 vCPU-minutes."]}}